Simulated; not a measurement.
{"formula": "BaIr2Al9", "space_group": "P6/mmm", "property": "orbital make-up of the electronic states", "method": {"name": "r²SCAN, with Löwdin's projections of the states", "program": "our DFT code", "known_error": "In our tests on 61 crystals, our DFT code and VASP agreed within 0.05 eV on a centre and 1 point on a share nine times in ten, but another choice of orbitals often changes a share by 10 to 60% of itself, and typically moves a centre by 0.1 eV, or by 0.3 for an early metal's d and 0.7 for a metal's p."}, "notes": ["Our DFT code projects the states on free atoms' orbitals, made orthogonal by Löwdin's method, and our own script averages over energy, so counts and shares are approximate.", "A shell's centre is the mean energy of the middle 80% of its filled states, over all its element's atoms, and its marks are the means around their 10% and 90% points. Its count includes its share of the bonds, so a formally empty shell has one too.", "Energies are from the Fermi level, and states are counted down to −12 eV, or −17 for Ba 5p and Al 3p. A shell may have gaps between its marks, so its centre is a mean and needn't be a level. Weight in a distant band can pull a mark far out, and the centre too.", "Densities of states are of both spins, and are converged to about 5%, except beside narrow peaks and in dips. Those at the Fermi level are averaged over about 0.1 eV, so beside a steep edge they take in its tail.", "The rest of the states lies in shells that aren't named, such as most elements' outer s, or in no orbital, as between the atoms. Most metals' empty p shells aren't projected on, so their neighbours' counts and shares take in part of that weight.", "The empty d shell of Ba is projected on for the shares, and not for the counts.", "The d shell of Ba is wide enough to take in part of the neighbours' states, so its weight at the Fermi level can be too high.", "These states are calculated without spin–orbit coupling, which would split Ba 5p and Ir 5d."], "structure": {"cell": {"a": 8.137, "c": 4.065}, "sites": [["Ba", "1a", 0, 0, 0], ["Ir", "2c", "1/3", "2/3", 0], ["Al", "3f", 0.5, 0, 0], ["Al", "6m", 0.2136, 0.4272, 0.5]], "relaxed_in": "r²SCAN", "starting_structure": "a calculated one from the Open Quantum Materials Database"}, "values": {"filled_shells": {"Ba 5p": {"electrons_per_atom": 5.9, "centre_eV": -14.11, "lower_mark_eV": -14.3, "upper_mark_eV": -13.5}, "Ir 5d": {"electrons_per_atom": 8.2, "centre_eV": -4.1, "lower_mark_eV": -5.8, "upper_mark_eV": -1.9}, "Al 3p": {"electrons_per_atom": 2.2, "centre_eV": -3.64, "lower_mark_eV": -8.0, "upper_mark_eV": -0.8}}, "states_at_the_fermi_level_per_eV_per_atom": 0.13, "mean_states_per_eV_per_atom_in_ranges_from_the_fermi_level": {"−1.5 to 0 eV": 0.37, "−0.3 to 0 eV": 0.15, "0 to 0.3 eV": 0.11, "0 to 1.5 eV": 0.28}, "shares_at_the_fermi_level_percent": {"Al 3p": 61, "Ir 5d": 12, "Ba 5d": 12, "the rest": 15}, "states_at_the_fermi_level_per_eV_per_atom_of_its_element": {"Ba 5d": 0.17, "Ir 5d": 0.091, "Al 3p": 0.1}}, "ground_state": {"method": "r²SCAN", "program": "our DFT code", "energy_above_hull_meV_per_atom": 0, "magnetic_order": "none"}, "notes_on_the_results": {"notes": ["Within 1.5 eV of the Fermi level the density of states, per eV and atom and averaged over about 0.1 eV, is highest (0.58) at −1.45 eV. It stays above half of that from −2.58 to −0.43 eV, which reaches beyond those 1.5 eV. Within 1.5 eV of the Fermi level it is lowest (0.069) at +0.65 eV."]}, "run_times": {"this_property": ["Our DFT code, r²SCAN single point with density of states, 2 runs (12 atoms, 225 k-points, 1,600-point k-mesh for the density of states): 12 to 14 s each on 16 vCPUs (AMD EPYC).", "Of these, the runs added for the analysis of the shells (methods run: r²SCAN) used 3.7 vCPU-minutes.", "Of these, the runs added for the analysis of the Fermi level (methods run: r²SCAN) used 3.2 vCPU-minutes.", "A calculation may also rest on runs that weren't added for it."]}}